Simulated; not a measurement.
{"formula": "Hg2PBrCl", "space_group": "C2/m", "property": "point defect", "of": {"defect": "Br vacancy"}, "method": {"name": "r²SCAN+rVV10 supercell at one k-point, searched from several starting structures in PBEsol, corrected for its size, and set against HSE06's band edges", "program": "VASP 6.6.1, with our DFT code for the band edges and the permittivity, and pydefect 0.10.1 for the correction", "known_error": "Seven anion vacancies' levels were 0.6 eV from measured ones on average; formation energies were 0.5 eV off for Schottky and Frenkel pairs, nearly all in halides, and a like calculation of neutral oxygen vacancies was 0.8 eV off."}, "notes": ["Charges from +3 to −1 were calculated, in a supercell of 50 atoms whose images lie 11.2 Å apart. There, at one mean-value k-point, away from Γ, VASP relaxed 13 defect structures with PBEsol, and then, with r²SCAN+rVV10, the best at each charge that the defect held. A relaxation stops, often at its first step in the second functional, once it is predicted to gain under 4 meV more in the first or 8 meV in the second, and that gain is counted. One that runs out of steps may have up to 50 meV left. The size correction (after Kumagai and Oba) uses a static permittivity of 17 to 27 by axis.", "Only the nearest neighbours are listed, so longer bonds may be left out.", "The remaining notes are on the crystal's structure and ground state.", "The gap in r²SCAN+rVV10 is typically 20 to 30% too narrow, by our tests."], "values": {"host_band_gap_eV": 2.13, "stable_charges": [1, -1], "transition_levels": [{"charges": "+1/-1", "above_valence_band_eV": 1.77, "below_conduction_band_eV": 0.36}], "formation_energy_with_fermi_level_at_valence_band_top_eV": {"+1": -1.05, "-1": 2.49}, "formation_energy_with_fermi_level_in_mid_gap_eV": 0.01, "growth_for_these_energies": {"chemical_potentials_from_elements_at_0_K_eV": {"Br": -0.68}, "in_equilibrium_with": ["solid Hg₇P₄Br₆ from the Materials Project", "solid Hg₂PCl₂ from the Materials Project", "solid HgBr from the Materials Project"]}}, "structure": {"cell": {"a": 8.857, "b": 8.064, "c": 7.735, "beta": 117.53}, "sites": [["Hg", "4e", 0.25, 0.25, 0], ["Hg", "4i", 0.2227, 0, 0.4266], ["P", "4i", 0.139, 0, 0.081], ["Br", "4h", 0, 0.2293, 0.5], ["Cl", "4i", 0.391, 0, 0.7826]], "relaxed_in": "r²SCAN+rVV10", "starting_structure": "a calculated one, made by putting other elements into a structure from the Materials Project or the Crystallography Open Database and relaxing it with the learned potential PET-OMat"}, "ground_state": {"method": "r²SCAN+rVV10", "program": "our DFT code", "energy_above_hull_meV_per_atom": 0, "magnetic_order": "none"}, "notes_on_the_results": {"notes": ["Aligned by the mean electrostatic potential, HSE06's valence-band top lies 0.33 eV below r²SCAN+rVV10's, and its conduction-band bottom 0.25 eV above r²SCAN+rVV10's, whose gap is 1.55 eV with the supercell's settings. These values leave out spin–orbit coupling, which narrows the ground state's gap by 0.04 eV. Unless it is said below, a deep level stays put while those edges move, so its depth changes by that edge's shift.", "The level (+1/−1) takes more than one electron at once (negative U), and there the charge 0 lies 0.35 eV higher by a hydrogen-like estimate.", "At a charge of +1, one Cl atom nearby moves 1.3 Å towards the site, and then has 2 Hg at 2.49 to 3.03 Å, while one other Cl atom moves 0.7 Å towards the site. At a charge of −1, one Hg atom nearby moves 1.9 Å towards the site, and then has 2 Cl at 2.86 to 3.47 Å, 2 Hg at 2.96 to 3.17 Å, 1 Br at 3.15 Å and 1 P at 3.23 Å.", "By these energies the crystal can't form from Br₂ and Cl₂ at 1000 K and 1 bar (−1.08 eV for Br and −1.20 eV for Cl), so the growth that needs the least of those gases is taken, whether or not it is the best.", "With the Fermi level less than 1.05 eV above the valence-band top its energy is below zero, so it would form until it had pushed the Fermi level back."]}, "run_times": {"this_property": ["Our DFT code, r²SCAN single point, 2 runs (10 atoms): 13 s (45 k-points) and 25 s (175 k-points) on 4 vCPUs (Intel Xeon).", "Our DFT code, r²SCAN single point with band energies (10 atoms, 45 k-points, bands at 104 k-points): 10 s on 16 vCPUs (Intel Xeon).", "Our DFT code, r²SCAN single point with band energies, 3 runs (10 atoms): from 11 s (45 k-points, bands at 11 k-points) to 18 s (45 k-points, bands at 31 k-points) on 4 vCPUs (Intel Xeon), summing to 44 s.", "Our DFT code, HSE06 single point with band energies (10 atoms, 45 k-points, bands at 6 k-points): 82 s on 16 vCPUs (Intel Xeon).", "Our DFT code, r²SCAN DFPT Γ-point phonons, permittivity and Born charges with their ground state (10 atoms, 60 k-points, further k-points of its own for the field's response): 1.7 min on 16 vCPUs (Intel Xeon).", "Our DFT code, r²SCAN DFPT Γ-point phonons with their ground state (10 atoms, 245 k-points): 94 s on 16 vCPUs (Intel Xeon).", "pydefect, finite-size charge corrections, 15 runs: 2 to 3 s each on 4 vCPUs, summing to 31 s.", "Its runs, timed or not, include those on the perfect crystal, and any on an element, but not those behind its hull of competing phases."]}}